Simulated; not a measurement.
{"formula": "Gd3Ni7B2", "space_group": "P6_3/mmc", "property": "Mössbauer parameters", "of": {"nucleus": "155Gd"}, "method": {"name": "r²SCAN", "program": "dft", "known_error": "In our tests its isomer shifts missed 17 measured ones by 0.02 mm/s on average, of a range of 0.7."}, "notes": ["The parameters are for atoms at rest. Velocities are for the γ ray of 86.5 keV. The coupling is eQVzz, for the ground level's tabulated quadrupole moment Q of +1270 mb (Stone, IAEA, INDC(NDS)-0833, 2021). A site's number counts its element's sites in the structure's order.", "The isomer shift is against a source in SmPd₃, from the density at the nucleus by a straight line that is fitted to the measured shifts of 17 sites. Thirteen of those sites are in closely related silicides, and none is in an oxide. In our tests on three metals, Vzz was 0.4 to 1.6 times the measured one.", "Spin–orbit coupling is left out, which can move the gradients at and beside Gd. In our tests it moved some heavy elements' by next to nothing, and Bi's in Bi₂Se₃ by over half.", "The gradients are those of the magnetic state, whose order, uneven filling of the orbitals or slight distortion can give a site a gradient or an asymmetry that the structure's symmetry forbids.", "A range runs over a site's atoms, which the magnetic state makes differ.", "The remaining notes are on the crystal's structure and ground state.", "r²SCAN can choose the wrong magnetic order in a metal."], "caution": "The crystal's structure or ground state is in some doubt; see the notes after the results.", "values": {"sites": {"Gd1": {"isomer_shift_mm_per_s": 0.21, "quadrupole_coupling_mm_per_s": 13.11, "Vzz_1e21_V_per_m2": 29.8, "asymmetry": 0, "Vzz_axis": "along c (towards a neighbouring Gd)"}, "Gd2": {"isomer_shift_mm_per_s": -0.01, "quadrupole_coupling_mm_per_s": {"from": -1.67, "to": -1.34}, "Vzz_1e21_V_per_m2": {"from": -3.79, "to": -3.05}, "asymmetry": 0, "Vzz_axis": "along c (towards a neighbouring Gd)"}}, "mean_isomer_shift_mm_per_s": 0.06}, "structure": {"cell": {"a": 5.083, "c": 14.214}, "sites": [["Gd", "2c", "1/3", "2/3", 0.25], ["Gd", "4f", "1/3", "2/3", 0.0315], ["Ni", "2a", 0, 0, 0], ["Ni", "12k", 0.1652, 0.3304, 0.6503], ["B", "2b", 0, 0, 0.25], ["B", "2d", "1/3", "2/3", 0.75]], "relaxed_in": "r²SCAN", "starting_structure": "a calculated one from the Materials Project"}, "ground_state": {"method": "r²SCAN", "program": "dft", "energy_above_hull_meV_per_atom": 0, "magnetic_order": "ferrimagnetic", "kind_of_order_is_decided_in_this_method": false}, "notes_on_the_results": {"notes": ["No hyperfine field is given, since in our tests at Eu and Gd its contact part was 3 to 8 times the whole measured field.", "The remaining notes are on the crystal's structure and ground state.", "The magnetic order is undecided, since the lowest states are too close to rank with confidence."]}, "run_times": {"this_property": ["r²SCAN single point with electric field gradients, 2 runs (24 atoms, spin-polarised): 1.9 min (400 k-points) and 2.8 min (845 k-points) on 16 vCPUs (AMD EPYC)."]}}